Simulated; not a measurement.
{"formula": "Cu3ZrTe4", "space_group": "P-43m", "property": "electric field gradients and quadrupole couplings", "method": {"name": "r²SCAN+rVV10", "program": "dft", "known_error": "In our tests on 74 crystals, 83 quadrupole couplings of various elements lay typically 10% from the measured ones, and within 25% four times in five, though small ones can be far off."}, "notes": ["The gradients are for atoms at rest. Vzz is the tensor's principal value of largest size. A coupling is the size of eQVzz/h, for the isotope's tabulated quadrupole moment Q (Stone, IAEA, INDC(NDS)-0833, 2021).", "Spin–orbit coupling is left out, which can move the gradients at and beside Te. In our tests it moved some heavy elements' by next to nothing, and Bi's in Bi₂Se₃ by over half."], "caution": "Some of these results are doubtful; see the notes after them.", "values": {"sites": {"Cu": {"Vzz_1e21_V_per_m2": -0.84, "asymmetry": 0.0, "Vzz_axis": "along ⟨100⟩", "isotope": "63Cu", "quadrupole_coupling_size_MHz": 4.46, "highest_NQR_line_MHz": 2.23}, "Zr": {"Vzz_1e21_V_per_m2": 0.0}, "Te": {"Vzz_1e21_V_per_m2": -22.0, "asymmetry": 0.0}}}, "structure": {"cell": {"a": 5.933}, "sites": [["Cu", "3c", 0, 0.5, 0.5], ["Zr", "1b", 0.5, 0.5, 0.5], ["Te", "4e", 0.2327, 0.2327, 0.2327]], "relaxed_in": "r²SCAN+rVV10", "starting_structure": "a calculated one from the Alexandria database"}, "ground_state": {"method": "r²SCAN+rVV10", "program": "dft", "energy_above_hull_meV_per_atom": 68, "magnetic_order": "none"}, "notes_on_the_results": {"notes": ["Among the atoms of Cu, Vzz lies along 3 different directions.", "By Löwdin's projections, Cu's d orbitals hold 9.74 electrons, and dxy + dx²−y² − (dxz + dyz)/2 − dz² is +0.03, with z along the axis of Vzz. These counts move charge from anions to cations, so they compare only between sites with like neighbours, and to about 0.03 electron. A positive imbalance makes Vzz more positive, but uneven p orbitals, which aren't counted, often outweigh it.", "At Te, a coarser mesh of k-points may change the gradient by up to a quarter, or by 0.04 × 10²¹ V/m² where it is small."]}, "run_times": {"this_property": ["r²SCAN+rVV10 single point with electric field gradients (8 atoms, 2,048 k-points): 13 s on 16 vCPUs (AMD EPYC).", "r²SCAN+rVV10 single point with electric field gradients (8 atoms, 11×11×11 k-mesh): 30 s on 4 vCPUs (AMD EPYC).", "r²SCAN+rVV10 single point (8 atoms, 500 k-points): 21 s on 4 vCPUs (AMD EPYC).", "Together these used 6.9 vCPU-minutes."]}}